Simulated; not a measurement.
{"formula": "Bi11O16(PO4)", "space_group": "P1", "property": "Bader charges", "method": {"name": "r²SCAN, with Bader's analysis of the density", "program": "our DFT code", "known_error": "In our tests on over 100 crystals, our DFT code's and VASP's mean charges of an element differed by 0.01 e in the median, and by about 0.3 e at most, in perchlorates, where our DFT code's match a calculation with all the electrons."}, "notes": ["Sites are numbered by element in the order of the structure's list, and are given only where an element's atoms differ by 0.05 e or more.", "A Bader charge is not an oxidation state: in a salt it's usually smaller, and in an alloy it also counts how the atoms share the space.", "Our own script averages the atoms' charges, and gives any maximum of the density on a bond between two like atoms of a non-metal or metalloid to those atoms.", "The values leave out spin–orbit coupling.", "The remaining notes are on the crystal's structure and ground state.", "The gap in r²SCAN is typically 20 to 30% too narrow, by our tests."], "caution": "The crystal's structure or ground state is in some doubt; see the notes after the results.", "values": {"mean_charges_e": {"Bi": 1.96, "P": 3.83, "O": -1.27}, "charges_of_unlike_sites_e": {"Bi1": 1.93, "Bi2": 1.83, "Bi3": 1.91, "Bi4": 2.56, "Bi5": 1.84, "Bi6": 1.93, "Bi7": 1.89, "Bi8": 1.94, "Bi9": 1.93, "Bi10": 1.89, "Bi11": 1.89, "O1": -1.43, "O2": -1.2, "O3": -1.55, "O4": -1.23, "O5": -1.18, "O6": -1.55, "O7": -1.13, "O8": -1.2, "O9": -1.16, "O10": -1.22, "O11": -1.19, "O12": -1.19, "O13": -1.22, "O14": -1.22, "O15": -1.24, "O16": -1.24, "O17": -1.25, "O18": -1.23, "O19": -1.55, "O20": -1.22}, "mean_basin_volumes_Å3": {"Bi": 20.6, "P": 2.9, "O": 15.2}}, "structure": {"cell": {"a": 8.931, "b": 8.895, "c": 8.702, "alpha": 109.94, "beta": 109.32, "gamma": 107.7}, "sites": [["Bi", "1a", 0, 0, 0], ["Bi", "1a", -0.0294, 0.4517, 0.1477], ["Bi", "1a", 0.2989, 0.794, 0.0704], ["Bi", "1a", 0.3841, 0.1803, 0.5112], ["Bi", "1a", 0.4128, 0.4493, 0.2711], ["Bi", "1a", 0.4685, 0.1382, 0.8995], ["Bi", "1a", 0.632, 0.9368, 0.5653], ["Bi", "1a", 0.6336, 0.632, 0.9285], ["Bi", "1a", 0.7802, 0.1137, 0.2935], ["Bi", "1a", 0.8839, 0.5546, 0.6445], ["Bi", "1a", 0.935, 0.8006, 0.4237], ["P", "1a", 0.1592, 0.2989, 0.7527], ["O", "1a", 0.1708, 0.2305, 0.5638], ["O", "1a", 0.1401, 0.7916, 0.8263], ["O", "1a", 0.1989, 0.1814, 0.8401], ["O", "1a", 0.1367, 0.3125, 0.1983], ["O", "1a", 0.2302, 0.0268, 0.2115], ["O", "1a", 0.2985, 0.5001, 0.8931], ["O", "1a", 0.3574, 0.9814, 0.6026], ["O", "1a", 0.3976, 0.6869, 0.3682], ["O", "1a", 0.497, 0.4245, 0.5189], ["O", "1a", 0.5144, 0.9451, 0.053], ["O", "1a", 0.5538, 0.0882, 0.4372], ["O", "1a", 0.5559, 0.336, 0.8014], ["O", "1a", 0.7209, 0.8975, 0.3625], ["O", "1a", 0.7474, 0.5858, 0.1489], ["O", "1a", 0.78, 0.7114, 0.5453], ["O", "1a", 0.7567, 0.1936, 0.023], ["O", "1a", 0.8691, 0.6828, 0.8964], ["O", "1a", 0.8655, 0.9461, 0.1493], ["O", "1a", 0.9683, 0.2717, 0.6962], ["O", "1a", 0.9771, 0.5529, 0.4062]], "relaxed_in": "r²SCAN", "starting_structure": "a calculated one from the Materials Project"}, "ground_state": {"method": "r²SCAN", "program": "our DFT code", "energy_above_hull_meV_per_atom": 65, "magnetic_order": "none", "kind_of_order_is_decided_in_this_method": false}, "notes_on_the_results": {"notes": ["The remaining notes are on the crystal's structure and ground state.", "The crystal's relaxation moved far from the starting structure.", "A rougher run with a net moment of 2 μB held in the primitive cell lay 19.3 meV per atom lower, so a state with moments probably lies lower."]}, "run_times": {"this_property": ["Our DFT code, r²SCAN single point with Bader charges (32 atoms, 96 k-points): 59 s on 16 vCPUs (AMD EPYC)."]}}